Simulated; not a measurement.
{"formula": "NaLiZn2Br6", "space_group": "C2/c", "property": "relaxed structure and formation energy", "method": {"name": "r²SCAN+rVV10", "program": "dft"}, "notes": ["The hull is built from a list of measured and predicted phases of these elements, in the same method. Most of those were relaxed by a learned potential and then loosely by DFT, which in a few left the potential's cell as it was.", "A label such as Br1 counts that element's sites, in the structure's order.", "The formation energy is relative to bcc Na, bcc Li, hcp Zn and solid Br₂.", "Our list of phases has no other structure of this formula, so none was compared.", "The gap of a halide in r²SCAN+rVV10 is typically 25 to 35% too narrow, by our tests."], "caution": "Some of these results are doubtful; see the notes after them.", "values": {"formation_energy_eV_per_atom": -1.293, "energy_above_hull_meV_per_atom": 22, "cohesive_energy_eV_per_atom": 2.79, "band_gap_eV": 3.74, "gap_is_direct": true, "least_direct_gap_eV": 3.74, "density_g_per_cm3": 3.97, "volume_Å3_per_atom": 26.79, "magnetic_order": "none", "dimensions_of_bonding": 3, "is_polar": false, "nearest_neighbours_Å": {"Zn–Br": 2.36, "Li–Br": 2.63, "Na–Br": 2.86}, "neighbours": {"Na": "6 Br (4 at 2.86 and 2 at 2.94 Å) [NaBr₆ octahedron, angles 78 to 96°]", "Li": "6 Br (2 at 2.63, 2 at 2.80 and 2 at 2.86 Å) [LiBr₆ octahedron, angles 83 to 96°]", "Zn": "4 Br at 2.36 to 2.46 Å [ZnBr₄ tetrahedron]", "Br1": "1 Zn at 2.40 Å, 1 Li at 2.80 Å and 2 Na at 2.86 and 2.94 Å", "Br2": "1 Zn at 2.36 Å, 1 Li at 2.63 Å and 1 Na at 2.86 Å", "Br3": "2 Zn at 2.45 and 2.46 Å (111° apart) and 1 Li at 2.86 Å"}, "shortest_distances_of_other_pairs_Å": {"Na–Li": 4.0}, "lowest_mixture_of_other_formulas": [{"formula": "Li2ZnBr4", "space_group": "Pnma", "share_of_atoms": 0.35, "formation_energy_eV_per_atom": -1.426, "structure_is_from": "the Materials Project"}, {"formula": "Na2ZnBr4", "space_group": "Pnma", "share_of_atoms": 0.35, "formation_energy_eV_per_atom": -1.464, "structure_is_from": "the Materials Project"}, {"formula": "ZnBr2", "space_group": "I4_1/acd", "share_of_atoms": 0.3, "formation_energy_eV_per_atom": -1.011, "structure_is_from": "the Materials Project"}], "energy_above_that_mixture_meV_per_atom": 22}, "structure": {"cell": {"a": 13.03, "b": 12.209, "c": 6.861, "beta": 101.01}, "sites": [["Na", "4e", 0, 0.0948, 0.25], ["Li", "4e", 0, 0.7372, 0.25], ["Zn", "8f", 0.1914, 0.4126, 0.2873], ["Br", "8f", 0.1211, 0.0917, 0.6444], ["Br", "8f", 0.1228, 0.2574, 0.1017], ["Br", "8f", 0.1315, 0.4192, 0.6066]], "relaxed_in": "r²SCAN+rVV10", "before_relaxation": {"source": "a calculated one from the Alexandria database", "space_group": "C2/c", "cell": {"a": 13.709, "b": 12.92, "c": 7.301, "beta": 108.02}, "sites": [["Na", "4e", 0, 0.1091, 0.25], ["Li", "4e", 0, 0.7749, 0.25], ["Zn", "8f", 0.1956, 0.4182, 0.2349], ["Br", "8f", 0.1167, 0.0823, 0.6572], ["Br", "8f", 0.1232, 0.2557, 0.0912], ["Br", "8f", 0.1354, 0.4325, 0.5222]]}}, "notes_on_the_results": {"notes": ["DFT reaches this structure both by itself and after a learned potential has taken the relaxation's first steps. No distortion of lower symmetry was looked for, except any that an order of spins or orbitals brings, so the crystal may be unstable against one.", "The crystal's relaxation moved far from the starting structure.", "Through its 6 Br, Na shares edges with 2 Na and 3 Li, and corners with 6 Zn. Through its 6 Br, Li shares edges with 3 Na, and corners with 8 Zn. Through its 4 Br, Zn shares corners with 3 Na, 4 Li and 2 Zn (Zn–Br–Zn 111°).", "No moments survive from a start with parallel spins.", "The band gap is direct, at Γ."], "on_the_method": {"known_error": "On compounds with a large volume per atom in our tests, it missed measured formation enthalpies by 0.06 eV per atom and volumes by 1.7% on average. Its competing phases and elements may have used any of our builds. Put on one zero, their energies agreed within 0.13 meV per atom in nine of ten, but about one magnetic run in fifty ended in another state."}}, "run_times": {"relaxation_and_ground_state": ["The learned potential PET-MAD, first guess at the structure, which DFT may not use (20 atoms): 13 s on 4 vCPUs (Intel Xeon).", "r²SCAN+rVV10 single point, 3 runs (20 atoms): from 4 s (18 k-points, spin-polarised) to 15 s (75 k-points) on 16 vCPUs, summing to 32 s.", "r²SCAN+rVV10 relaxation, 3 runs (20 atoms): from 9 s (12 k-points, 2 steps) to 17 s (12 k-points, 8 steps) on 16 vCPUs (Intel Xeon), summing to 40 s.", "r²SCAN+rVV10 single point with band energies, 2 runs (20 atoms, 24 k-points): 8 s (bands at 6 k-points) and 15 s (bands at 55 k-points) on 16 vCPUs (Intel Xeon).", "Together these used 26 vCPU-minutes."]}}